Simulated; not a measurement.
{"formula": "Ba2Cu4Te4O11Cl4", "space_group": "P-1", "property": "electric field gradients and quadrupole couplings", "method": {"name": "r²SCAN+U (U = 3 eV on Cu)", "program": "dft", "known_error": "In our tests on 74 crystals, none a known magnet or with a U, 83 quadrupole couplings lay typically 10% from the measured ones, but small ones can be far off, and in four salts with nearly degenerate d orbitals Fe's Mössbauer splittings were mostly 1.6 to 3 times too large."}, "notes": ["The gradients are for atoms at rest. Vzz is the tensor's principal value of largest size. A coupling is the size of eQVzz/h, for the isotope's tabulated quadrupole moment Q (Stone, IAEA, INDC(NDS)-0833, 2021). A site's number counts its element's sites in the structure's order.", "Spin–orbit coupling is left out, which can move the gradients at and beside Te. In our tests it moved some heavy elements' by next to nothing, and Bi's in Bi₂Se₃ by over half.", "The gradients are those of the magnetic state, whose order, uneven filling of the orbitals or slight distortion can give a site a gradient or an asymmetry that the structure's symmetry forbids. Where it makes a site's atoms differ, the largest is given. An NQR line leaves out the hyperfine field of that order, which would split it.", "The remaining notes are on the crystal's structure and ground state.", "In our tests on ten oxides and oxychlorides of divalent Cu, the gap in r²SCAN with a U missed measured ones by 0.4 eV on average, and was from 1.0 too narrow to 0.4 too wide.", "r²SCAN+U can choose the wrong magnetic order, or give one to a crystal that really has none."], "caution": "Some of these results are doubtful; see the notes after them.", "values": {"sites": {"Ba1": {"Vzz_1e21_V_per_m2": 3.66, "asymmetry": 0.55, "isotope": "137Ba", "quadrupole_coupling_size_MHz": 20.9, "highest_NQR_line_MHz": 11.0}, "Ba2": {"Vzz_1e21_V_per_m2": -3.28, "asymmetry": 0.38, "isotope": "137Ba", "quadrupole_coupling_size_MHz": 18.7, "highest_NQR_line_MHz": 9.58}, "Cu1": {"Vzz_1e21_V_per_m2": -13.0, "asymmetry": 0.05, "Vzz_axis": "at 80° to its shortest bond (to O)", "isotope": "63Cu", "quadrupole_coupling_size_MHz": 69.2, "highest_NQR_line_MHz": 34.6}, "Cu2": {"Vzz_1e21_V_per_m2": 10.3, "asymmetry": 0.21, "Vzz_axis": "at 86° to its shortest bond (to O)", "isotope": "63Cu", "quadrupole_coupling_size_MHz": 54.9, "highest_NQR_line_MHz": 27.7}, "Cu3": {"Vzz_1e21_V_per_m2": 2.91, "asymmetry": 1.0, "isotope": "63Cu", "quadrupole_coupling_size_MHz": 15.5, "highest_NQR_line_MHz": 8.92}, "Cu4": {"Vzz_1e21_V_per_m2": -13.5, "asymmetry": 0.05, "Vzz_axis": "at 80° to its shortest bond (to O)", "isotope": "63Cu", "quadrupole_coupling_size_MHz": 71.9, "highest_NQR_line_MHz": 36.0}, "Te1": {"Vzz_1e21_V_per_m2": -52.2, "asymmetry": 0.53}, "Te2": {"Vzz_1e21_V_per_m2": -52.6, "asymmetry": 0.53}, "Te3": {"Vzz_1e21_V_per_m2": -45.5, "asymmetry": 0.04}, "Te4": {"Vzz_1e21_V_per_m2": -45.0, "asymmetry": 0.02}, "Cl1": {"Vzz_1e21_V_per_m2": 6.38, "asymmetry": 0.56, "isotope": "35Cl", "quadrupole_coupling_size_MHz": 12.6, "highest_NQR_line_MHz": 6.62}, "Cl2": {"Vzz_1e21_V_per_m2": -7.44, "asymmetry": 0.3, "isotope": "35Cl", "quadrupole_coupling_size_MHz": 14.7, "highest_NQR_line_MHz": 7.46}, "Cl3": {"Vzz_1e21_V_per_m2": 7.71, "asymmetry": 0.57, "isotope": "35Cl", "quadrupole_coupling_size_MHz": 15.2, "highest_NQR_line_MHz": 8.02}, "Cl4": {"Vzz_1e21_V_per_m2": -5.13, "asymmetry": 0.4, "isotope": "35Cl", "quadrupole_coupling_size_MHz": 10.1, "highest_NQR_line_MHz": 5.2}, "O1": {"Vzz_1e21_V_per_m2": 11.6, "asymmetry": 0.53, "isotope": "17O", "quadrupole_coupling_size_MHz": 7.2, "highest_NQR_line_MHz": 2.06}, "O2": {"Vzz_1e21_V_per_m2": 11.6, "asymmetry": 0.52, "isotope": "17O", "quadrupole_coupling_size_MHz": 7.19, "highest_NQR_line_MHz": 2.06}, "O3": {"Vzz_1e21_V_per_m2": 8.51, "asymmetry": 0.99, "isotope": "17O", "quadrupole_coupling_size_MHz": 5.27, "highest_NQR_line_MHz": 1.4}, "O4": {"Vzz_1e21_V_per_m2": 11.7, "asymmetry": 0.48, "isotope": "17O", "quadrupole_coupling_size_MHz": 7.24, "highest_NQR_line_MHz": 2.09}, "O5": {"Vzz_1e21_V_per_m2": 9.93, "asymmetry": 0.45, "isotope": "17O", "quadrupole_coupling_size_MHz": 6.15, "highest_NQR_line_MHz": 1.78}, "O6": {"Vzz_1e21_V_per_m2": 11.0, "asymmetry": 0.43, "isotope": "17O", "quadrupole_coupling_size_MHz": 6.81, "highest_NQR_line_MHz": 1.97}, "O7": {"Vzz_1e21_V_per_m2": 11.7, "asymmetry": 0.47, "isotope": "17O", "quadrupole_coupling_size_MHz": 7.26, "highest_NQR_line_MHz": 2.09}, "O8": {"Vzz_1e21_V_per_m2": 9.96, "asymmetry": 0.47, "isotope": "17O", "quadrupole_coupling_size_MHz": 6.17, "highest_NQR_line_MHz": 1.78}, "O9": {"Vzz_1e21_V_per_m2": 10.9, "asymmetry": 0.44, "isotope": "17O", "quadrupole_coupling_size_MHz": 6.74, "highest_NQR_line_MHz": 1.95}, "O10": {"Vzz_1e21_V_per_m2": 11.0, "asymmetry": 0.37, "isotope": "17O", "quadrupole_coupling_size_MHz": 6.84, "highest_NQR_line_MHz": 2.0}, "O11": {"Vzz_1e21_V_per_m2": 11.1, "asymmetry": 0.35, "isotope": "17O", "quadrupole_coupling_size_MHz": 6.88, "highest_NQR_line_MHz": 2.02}}}, "structure": {"cell": {"a": 9.266, "b": 9.275, "c": 12.224, "alpha": 110.77, "beta": 98.38, "gamma": 108.34}, "sites": [["Ba", "2i", 0.0187, 0.2798, 0.0501], ["Ba", "2i", 0.4788, 0.216, 0.942], ["Cu", "2i", 0.1868, 0.4004, 0.8287], ["Cu", "2i", 0.2303, 0.1004, 0.5149], ["Cu", "2i", 0.3072, 0.4375, 0.4816], ["Cu", "2i", 0.3155, 0.1019, 0.172], ["Te", "2i", 0.0256, 0.9755, 0.7425], ["Te", "2i", 0.219, 0.7792, 0.2594], ["Te", "2i", 0.2706, 0.7464, 0.7621], ["Te", "2i", 0.4482, 0.5239, 0.2355], ["Cl", "2i", 0.1298, 0.4579, 0.3432], ["Cl", "2i", 0.1563, 0.3189, 0.5895], ["Cl", "2i", 0.3708, 0.0425, 0.6443], ["Cl", "2i", 0.4672, 0.294, 0.4101], ["O", "2i", 0.0217, 0.6188, 0.1477], ["O", "2i", 0.0885, 0.055, 0.1467], ["O", "2i", 0.1259, 0.9474, 0.3345], ["O", "2i", 0.1654, 0.1963, 0.8503], ["O", "2i", 0.1942, 0.9088, 0.8473], ["O", "2i", 0.2285, 0.6361, 0.8634], ["O", "2i", 0.2781, 0.8725, 0.1509], ["O", "2i", 0.3079, 0.5879, 0.1518], ["O", "2i", 0.3301, 0.2946, 0.1342], ["O", "2i", 0.4161, 0.4527, 0.8628], ["O", "2i", 0.4798, 0.885, 0.8607]], "relaxed_in": "r²SCAN+U (U = 3 eV on Cu)", "starting_structure": "a calculated one from the Materials Project"}, "ground_state": {"method": "r²SCAN+U", "program": "dft", "energy_above_hull_meV_per_atom": 0, "magnetic_order": "ferrimagnetic"}, "notes_on_the_results": {"notes": ["By Löwdin's projections, Cu1's d orbitals hold 9.26 electrons, and dxy + dx²−y² − (dxz + dyz)/2 − dz² is −0.65, with z along the axis of Vzz; Cu2's d orbitals hold 9.89 electrons, and dxy + dx²−y² − (dxz + dyz)/2 − dz² is 0.00, with z along the axis of Vzz; Cu4's d orbitals hold 9.26 electrons, and dxy + dx²−y² − (dxz + dyz)/2 − dz² is −0.65, with z along the axis of Vzz. These counts move charge from anions to cations, so they compare only between sites with like neighbours, and to about 0.03 electron. A positive imbalance makes Vzz more positive, but uneven p orbitals, which aren't counted, often outweigh it.", "Where the asymmetry is near 1, Vzz's sign and axis say little.", "The remaining notes are on the crystal's structure and ground state.", "Its opposed Cu moments are equal, as in an antiferromagnet, and it counts as ferrimagnetic only because no symmetry relates their sites.", "The electrons with a U may settle in several states, and this is the lowest that a search found in this cell."]}, "run_times": {"this_property": ["r²SCAN+U single point with electric field gradients (50 atoms, 48 k-points, spin-polarised): 3.4 min on 16 vCPUs (AMD EPYC).", "r²SCAN+U single point (50 atoms, 48 k-points, spin-polarised): 6.2 min on 16 vCPUs (AMD EPYC).", "Together these used 2.6 vCPU-hours."]}}